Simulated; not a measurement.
{"subject": "Diffusion of one Nb adatom on monolayer MoTe₂", "series": ["Adatoms on monolayer MoTe₂, in which the adatom changes", "Nb adatoms on free-standing monolayers, in which the monolayer changes"], "substrate": "The cell has Mo₁₆Te₃₂ and one adatom, in 14.16 × 14.16 Å at 60°, and is 19.1 Å high. The sheet is free-standing, with no atom held, and its unstrained r²SCAN+rVV10 lattice constant is 3.540 Å. The clean slab was relaxed in each semilocal method, also from one random shake, which found nothing lower by over 0.02 eV.", "method": {"r²SCAN+rVV10": "Plane-wave PAW in the DFT code, with a cutoff of 450 eV (the middle of a smooth one), 2 × 2 k-points centred on Γ, Gaussian smearing of 0.01 eV extrapolated to zero, and a dipole correction. Spin is collinear, with a free moment. Each site and saddle is converged to 0.03 eV/Å on DFT's own forces, and each saddle's DFT curvature along its path is negative or nearly zero, unless a doubt says otherwise. Forces had an SCF tolerance of 1e-6 eV an atom, which is looser than the default. Each energy had the default, and the program's search for lower electronic states.", "rev-vdW-DF2": "Converged in the same way at its own lattice constant (-0.0%), with a cutoff of 420 eV. Its points began at r²SCAN+rVV10's, and it had no search of its own for other sites or paths.", "PBEsol": "Converged in the same way at its own lattice constant (-1.4%), with a cutoff of 420 eV. Its points began at r²SCAN+rVV10's, and it had no search of its own for other sites or paths.", "HSE06+D3(BJ)": "Single points on r²SCAN+rVV10's structures, at 420 eV, with the search for lower electronic states. D3 has its published weights, under which its coefficients can jump along a path, so the barriers are HSE06's without it. Only each route's highest saddle was repeated.", "search": "The learned potential PET-MAD-S v1.6.0 and then PET-OMat-S v1.0.0, corrected to this case's 30 r²SCAN+rVV10 points, proposed the structures. From 8 unlike places it found 2 sites and traced 2 paths between sites. Exchange with the surface's atoms isn't covered. Every energy here is DFT's, but which sites a saddle joins, and the stability of each point in other directions, rest on that corrected potential.", "left_out": "The energies have no zero-point or thermal part, and no spin–orbit coupling. The cell is neutral, and the surface has no defects but those named."}, "known_errors": ["Against 87 measured barriers on flat faces, mostly of metals, r²SCAN+rVV10's median error is 26% (0.08 eV), more often too high than too low, which misses our mark of 20%. Between cases that share an adatom or a substrate and differ by over 0.1 eV, it has the right order in 169 of 186 pairs, with a mean error of 47% of the mean difference. The measurements have errors too, and those of different laboratories sometimes differ severalfold. Only 9 of them aren't on metals (Ge(001), Si(001), TiO2(110), graphene), and there the median error is 31% (0.09 eV), or 26% in PBEsol.", "Against 26 measured adsorption energies of metal atoms, nearly all on metals, r²SCAN+rVV10's median error is 26% (0.53 eV; always guessing the measured median gives 15%), and it binds too strongly in 21. That misses our mark of 10%.", "A harder search from other starts, begun on another potential, was made for 10 random cases of this sort. It changed 1 of 8 barriers by over 0.03 eV (+0.03 eV), and 1 more had a value in only one of the searches. Rearranged structures are only met by chance, and it met one over 0.1 eV below the usual search's lowest in none of those cases. In one its lowest site was 0.4 eV (15%) higher.", "In 5 random cases on sheets, a wider cell changed barriers by a mean of 0.01 eV (2% of their mean size) and at most 0.02 eV, and adsorption energies by a mean of 0.03 eV (1% of their mean size) and at most 0.08 eV. In 1 case the larger cell gave no barrier."], "meanings": "An adsorption energy is from the clean slab and the free atom, and is negative where the atom binds. A barrier for hopping is the highest saddle on the lowest route that was found from the adatom's lowest site to a copy of it, less that site's energy. A structure counts as rearranged, and not as a site, if an atom of the slab has left its place, or if the adatom lies over 2 Å below where it would touch the slab from above (by covalent radii).", "doubts": ["Some of these results are doubtful; see the notes after them."], "energies_eV": {"barrier for hopping, in the easiest direction": {"r²SCAN+rVV10": 0.524, "HSE06": 0.516}, "adsorption energy": {"r²SCAN+rVV10": -2.151, "HSE06+D3(BJ)": -2.478}, "adsorption energy in the rearranged structure": {"r²SCAN+rVV10": -4.152}}, "agreement_between_methods": ["The barrier for hopping spans 0.134 eV among these 4 methods, or 24% of their mean size.", "The adsorption energy spans 0.498 eV among these 4 methods, or 21% of their mean size.", "They agree on the sign of each energy that more than one of them gives."], "rates_per_second": {"about": "At 25, 100, 250 and 400 °C, for crossing one copy of that saddle from the site that its barrier counts from, by transition-state theory with no tunnelling or recrossing. Every method takes r²SCAN+rVV10's prefactors, which treat the adatom alone, on a held slab, as a quantum harmonic oscillator. The prefactors haven't been checked against measurements, and an error of 0.1 eV in a barrier changes a rate 49-fold at 25 °C and 5.6-fold at 400 °C.", "hopping, in the easiest direction": {"prefactor": "7.7e12, 7.6e12, 7.5e12, 7.5e12 (from vibrations of 4.2, 4.2 and 4.4 THz at the site, and 2.7 and 3.9 THz across the saddle)", "r²SCAN+rVV10": "1.1e4, 6.4e5, 6.7e7, 8.9e8", "rev-vdW-DF2": "2.1e3, 1.7e5, 2.7e7, 4.3e8", "PBEsol": "7.9e1, 1.3e4, 4.1e6, 1.0e8", "HSE06": "1.5e4, 8.2e5, 8.0e7, 1.0e9", "fastest_over_slowest": "1.8e2, 65, 20, 10"}}, "routes_in_r²SCAN+rVV10": {"barrier for hopping, in the easiest direction": "Routes of this height span the whole plane. On the corrected potential one of them has 2 moves, of 2.0 and 2.0 Å, and advances by (-1.8, -3.1) Å."}, "sites_and_saddles_in_r²SCAN+rVV10": {"lowest site": {"place": "the site above Mo", "nearest_neighbours_A": "3 Te at 2.69, 1 Mo at 3.22", "height_over_the_clean_slab's_outermost_atom_A": 1.58, "most_displaced_atom_of_the_slab": "Te, by 0.18 Å", "adatom's_Bader_charge_e": 0.7, "adatom's_Hirshfeld_moment_muB": 2.95, "cell's_moment_muB": 5.0, "highest_filled_and_lowest_empty_level_at_the_sampled_k_points_from_the_vacuum_eV": {"r²SCAN+rVV10": [-3.95, -3.38], "HSE06+D3(BJ)": [-4.04, -3.17]}, "atoms_around_the_adatom_A": "Nb 0.00 0.00 0.00; Te 0.00 -2.22 -1.52; Te -1.92 1.11 -1.52; Te 1.92 1.11 -1.52; Mo 0.00 0.00 -3.22; Te 3.56 -2.06 -1.57; Te -3.56 -2.06 -1.56; Te 0.00 4.11 -1.56"}, "saddle of the hop": {"energy_over_the_lowest_site_eV": 0.524, "place": "0.8 Å from a hexagon's centre", "nearest_neighbours_A": "1 Te at 2.72, 1 Te at 2.80", "height_over_the_clean_slab's_outermost_atom_A": 2.05, "most_displaced_atom_of_the_slab": "Te, by 0.09 Å", "adatom's_Bader_charge_e": 0.5, "adatom's_Hirshfeld_moment_muB": 3.66, "cell's_moment_muB": 5.0, "highest_filled_and_lowest_empty_level_at_the_sampled_k_points_from_the_vacuum_eV": {"r²SCAN+rVV10": [-3.92, -3.55], "HSE06+D3(BJ)": [-3.94, -3.28]}, "adatom's_rough_share_of_the_motion_along_the_path": 0.96, "atoms_around_the_adatom_A": "Nb 0.00 0.00 0.00; Te 1.00 -1.37 -2.13; Te -0.82 1.76 -2.02; Te -2.53 -1.32 -2.00; Te 2.75 1.73 -2.02; Mo 1.00 0.75 -3.85"}, "other site 1": {"energy_over_the_lowest_site_eV": 0.463, "place": "0.3 Å from a hexagon's centre", "nearest_neighbours_A": "1 Te at 2.74, 1 Te at 2.91, 1 Te at 2.92", "height_over_the_clean_slab's_outermost_atom_A": 1.99, "most_displaced_atom_of_the_slab": "Te, by 0.08 Å", "adatom's_Bader_charge_e": 0.54, "adatom's_Hirshfeld_moment_muB": 3.54, "cell's_moment_muB": 5.0, "highest_filled_and_lowest_empty_level_at_the_sampled_k_points_from_the_vacuum_eV": {"r²SCAN+rVV10": [-3.98, -3.53]}, "atoms_around_the_adatom_A": "Nb 0.00 0.00 0.00; Te -0.01 1.79 -2.07; Te 1.76 -1.29 -1.93; Te -1.78 -1.29 -1.93; Mo 1.80 0.74 -3.79; Mo -1.82 0.74 -3.79"}, "rearranged structure": {"energy_over_the_lowest_site_eV": -2.001, "nearest_neighbours_A": "1 Mo at 2.59, 1 Mo at 2.60, 1 Te at 2.61, 1 Te at 2.79, 1 Te at 2.85, 1 Te at 2.86, 1 Mo at 3.10", "height_over_the_clean_slab's_outermost_atom_A": -0.58, "most_displaced_atom_of_the_slab": "Te, by 1.58 Å, with its neighbours 1 Nb at 2.61 Å", "adatom's_Bader_charge_e": 1.04, "adatom's_Hirshfeld_moment_muB": -0.04, "cell's_moment_muB": 1.0, "highest_filled_and_lowest_empty_level_at_the_sampled_k_points_from_the_vacuum_eV": {"r²SCAN+rVV10": [-4.7, -4.25]}, "atoms_around_the_adatom_A": "Nb 0.00 0.00 0.00; Mo -1.32 -1.74 -1.40; Mo 0.85 2.01 -1.40; Te 1.52 -0.88 1.93; Te 0.72 -0.41 -2.66; Te -0.99 2.61 0.60; Te -2.75 -0.45 0.60; Mo 2.56 -1.48 -0.93; Mo -2.76 1.58 -1.25; Te -1.02 -3.56 0.56; Te 2.58 2.67 0.56"}}, "clean_surface": {"band_edges_on_a_Γ_centred_3x3_mesh_from_the_vacuum_eV": {"r²SCAN+rVV10": [-5.07, -3.9], "HSE06+D3(BJ)": [-5.21, -3.7]}, "the_same_at_the_k_points_of_the_adatom's_runs,_which_can_miss_the_edges": {"r²SCAN+rVV10": [-5.17, -3.78], "HSE06+D3(BJ)": [-5.31, -3.57]}}, "free_atom": {"moment_muB": {"r²SCAN+rVV10": 5.0, "rev-vdW-DF2": 5.0, "PBEsol": 5.0, "HSE06+D3(BJ)": 5.0}, "has_fractional_occupations_in": ["rev-vdW-DF2", "PBEsol"]}, "notes_on_the_results": {"doubts": ["The search met a structure in which the atom has gone beneath the surface, or displaced or reacted with its atoms, and which is 2.00 eV lower in r²SCAN+rVV10. So any barriers are those of a metastable adatom, and the barrier to that structure, which wasn't calculated, may be lower.", "For the saddle of the hop and other site 1, the program warned in r²SCAN+rVV10 of reoriented spins."]}, "run_times": ["r²SCAN+rVV10 scan of a sheet's lattice constant in the DFT code (3 atoms): 17 s on 8 vCPUs (AMD EPYC).", "r²SCAN+rVV10 relaxation of a clean slab (48 atoms): 219 s on 16 vCPUs (AMD EPYC).", "search for sites and paths on the learned potential PET-MAD-S v1.6.0 (49 atoms): 108 s on 8 vCPUs (Intel Xeon).", "r²SCAN+rVV10 single points that steer the search in the DFT code, 6 runs (49 atoms): 18 to 25 s each on one H100.", "search for sites and paths on the learned potential PET-OMat-S v1.0.0, corrected to the DFT points so far, 3 runs (49 atoms): 70 to 134 s each on 8 vCPUs (AMD EPYC, Intel Xeon).", "r²SCAN+rVV10 points that settle a minimum, and its search for lower states, in the DFT code, 3 runs (49 atoms): 38 to 53 s each on one H100.", "r²SCAN+rVV10 points that settle a saddle, and its search for lower states, in the DFT code (49 atoms): 66 s on one H100.", "r²SCAN+rVV10 single point of a clean slab, with the search for lower states, in the DFT code (48 atoms): 441 s on 16 vCPUs (Intel Xeon).", "r²SCAN+rVV10 states of a free atom in the DFT code (1 atoms): 89 s on 8 vCPUs (AMD EPYC).", "r²SCAN+rVV10 single point of a clean slab, for its band edges, in the DFT code (48 atoms): 10 s on 32 vCPUs (Intel Xeon).", "r²SCAN+rVV10 single points for the adatom's vibrations in the DFT code, 2 runs (49 atoms): 24 to 29 s each on one H100.", "rev-vdW-DF2 scan of a sheet's lattice constant in the DFT code (3 atoms): 22 s on 8 vCPUs (AMD EPYC).", "rev-vdW-DF2 relaxation of a clean slab, 2 runs (48 atoms): 20 to 241 s each on 16 vCPUs (Intel Xeon 6975P-C, Intel Xeon Platinum 8488C).", "rev-vdW-DF2 single point of a clean slab, with the search for lower states, in the DFT code (48 atoms): 79 s on 16 vCPUs (AMD EPYC).", "rev-vdW-DF2 states of a free atom in the DFT code (1 atoms): 267 s on 8 vCPUs (AMD EPYC).", "rev-vdW-DF2 points that settle a minimum, and its search for lower states, in the DFT code (49 atoms): 32 s on one H100.", "rev-vdW-DF2 points that settle a saddle, and its search for lower states, in the DFT code (49 atoms): 39 s on one H100.", "PBEsol scan of a sheet's lattice constant in the DFT code (3 atoms): 17 s on 8 vCPUs (AMD EPYC).", "PBEsol relaxation of a clean slab, 2 runs (48 atoms): 15 to 191 s each on 16 vCPUs (AMD EPYC, Intel Xeon).", "PBEsol single point of a clean slab, with the search for lower states, in the DFT code (48 atoms): 82 s on 16 vCPUs (Intel Xeon).", "PBEsol states of a free atom in the DFT code (1 atoms): 28 s on 8 vCPUs (AMD EPYC).", "PBEsol points that settle a minimum, and its search for lower states, in the DFT code (49 atoms): 26 s on one H100.", "PBEsol points that settle a saddle, and its search for lower states, in the DFT code (49 atoms): 35 s on one H100.", "HSE06+D3(BJ) single point of a clean slab, with the search for lower states, in the DFT code (48 atoms): 46 s on one H100.", "HSE06+D3(BJ) states of a free atom in the DFT code (1 atoms): 329 s on 8 vCPUs (AMD EPYC 9755).", "HSE06+D3(BJ) single point of a clean slab, for its band edges, in the DFT code (48 atoms): 9 s on one H100.", "HSE06+D3(BJ) single points, with the search for lower states, in the DFT code (49 atoms): 270 s on one H100."]}